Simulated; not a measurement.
{"formula": "Mg5Pt4Au", "space_group": "P4/mmm", "property": "plasma frequency and Fermi velocity", "method": {"name": "r²SCAN", "program": "The DFT code and BoltzTraP2 26.3.1", "known_error": "In our tests on 28 metals, its plasma frequencies missed the measured ones by 13% in the median and were mostly too high, most of all in the magnets Fe and FeSn, at 1.7 and 2.6 times the measured."}, "notes": ["BoltzTraP2 interpolated the bands from 828 irreducible k-points. The sums over the Fermi surface are at 300 K, without spin–orbit coupling. The plasma frequency is Drude's, unscreened. All electrons are taken to have one mean free path λ, which isn't calculated. Correlations that make electrons heavier are left out."], "structure": {"cell": {"a": 3.009, "c": 17.495}, "sites": [["Mg", "1a", 0, 0, 0], ["Mg", "2g", 0, 0, 0.1959], ["Mg", "2g", 0, 0, 0.3912], ["Pt", "2h", 0.5, 0.5, 0.0982], ["Pt", "2h", 0.5, 0.5, 0.2951], ["Au", "1d", 0.5, 0.5, 0.5]], "relaxed_in": "r²SCAN", "starting_structure": "a calculated one from the Alexandria database"}, "values": {"plasma_frequency_eV": 6.56, "rms_fermi_velocity_1e5_m_per_s": 11.0, "resistivity_times_mean_free_path_1e-16_ohm_m2": 13.4, "lowest_plasma_frequency_eV": 6.03, "highest_plasma_frequency_eV": 7.5, "resistivity_times_mean_free_path_along_best_axis_1e-16_ohm_m2": 11.2, "resistivity_times_mean_free_path_along_worst_axis_1e-16_ohm_m2": 14.8}, "ground_state": {"method": "r²SCAN", "program": "dft", "energy_above_hull_meV_per_atom": 5, "magnetic_order": "none"}, "notes_on_the_results": {"notes": ["The plasma frequency is 6.03 eV in the ab plane and 7.50 along c, with a root mean square of 6.56. On their own k-mesh, these sums have 0.21 states per eV and atom at the Fermi level.", "The resistivity times λ is 14.8 × 10⁻¹⁶ Ω m² in the ab plane and 11.2 along c, with a harmonic mean of 13.4."]}, "run_times": {"this_property": ["r²SCAN single point with band energies (10 atoms, 324 k-points, bands at 63 k-points): 16 s on 4 vCPUs (AMD EPYC).", "r²SCAN single point with band energies, 6 runs (10 atoms, 324 k-points): from 9 s (bands at 155 k-points) to 19 s (bands at 828 k-points) on 16 vCPUs (AMD EPYC), summing to 77 s.", "BoltzTraP2, band interpolation and Boltzmann transport, 4 runs (10 atoms): from 19 s (12 bands, 63 irreducible k-points) to 26 s (13 bands, 828 irreducible k-points) on 4 vCPUs (Intel Xeon), summing to 89 s.", "Together these used 28 vCPU-minutes."]}}